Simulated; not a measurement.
{"formula": "Al2O3", "space_group": "R-3c", "property": "the electronic and static permittivities, Born charges and optical vibrations at Γ", "method": {"name": "the dielectric response, starting from the crystal as relaxed in HSE06", "program": "our DFT code", "run_in": "HSE06", "as_run": ["Our DFT code calculated the response to a field and the vibrations at Γ by perturbation theory in HSE06, for the relaxed crystal."], "by_quantity": ["birefringence: HSE06, of the electrons alone, at long wavelengths; in size", "refractive index: HSE06, of the electrons alone, at long wavelengths"], "in_general": "Perturbation theory gives the electronic permittivity and, except in most magnets, the Born charges. Where it can't take the ground state's functional, another stands in. Harmonic vibrations give the ions' part. Against measurements, r²SCAN's electronic permittivity was typically 5% off (HSE06's 2%), at worst 31% high or 66% low, and the top frequency 3%. Across 120 crystals, r²SCAN's static permittivity was typically 4% off below 20, and 21% above. Our DFT code gives the electrons' response and force constants. A repeat uses VASP. Our own scripts take slopes where runs give only forces or Berry phases, impose symmetry and sum rules, find the modes, and apply Gonze and Lee's formulas."}, "notes": ["Our DFT code calculated the response to a field and the vibrations at Γ by perturbation theory in HSE06, for the relaxed crystal."], "values": {"electronic_permittivity": 3.04, "static_permittivity": 10.0, "refractive_index": 1.744, "birefringence": 0.007, "lowest_optical_vibration_at_Γ_in_cm⁻¹": 306, "highest_vibration_at_Γ_without_the_longitudinal_shift_in_cm⁻¹": 762, "highest_vibration_at_Γ_with_the_longitudinal_shift_in_cm⁻¹": 911}, "structure": {"cell": {"a": 4.753, "c": 12.977}, "sites": [["Al", "12c", 0, 0, 0.1481], ["O", "18e", 0.3062, 0, 0.25]], "relaxed_in": "HSE06", "starting_structure": "a measured one from the Crystallography Open Database"}, "notes_on_the_results": {"notes": ["Electronic permittivity ε∞, with the ions held: 3.05 in the plane of a and b and 3.03 along c, with a mean of 3.04. Well below the gap and above the vibrations, the mean gives a refractive index of 1.744, and the birefringence is 0.007, with the lower index for a field along c.", "Born charges in e, as means over directions: Al +2.98, O −1.99 (principal values −2.25, −2.09 and −1.62).", "Static permittivity, with the ions free and the cell held: 9.32 in the plane of a and b and 11.4 along c, with a mean of 10.0. Of the 6.96 that the ions add to the mean, 2.21 comes from the vibration at 399 cm⁻¹ (kinetic energy 64% O and 36% Al), 2.09 from that at 570 cm⁻¹ (72% O and 28% Al) and 1.85 from that at 439 cm⁻¹ (60% O and 40% Al). The lowest vibration that adds 0.1 or more is at 385 cm⁻¹ (74% Al and 26% O), and adds 0.14. The polar vibrations' mean frequency, weighted by what each adds and taken over inverse squares, is 461 cm⁻¹.", "Optical vibrations at Γ, without the longitudinal shift, run from 306 to 762 cm⁻¹, and number 27. The lowest one's kinetic energy is 98% Al, and the highest one's 99% O. With the field that a long polar wave brings, the highest frequency in any direction is 911 cm⁻¹, and that vibration's kinetic energy is 54% O and 46% Al."]}, "run_times": {"this_calculation": ["Our DFT code, HSE06 DFPT Γ-point phonons with their ground state (10 atoms, 100 k-points): 19 min on 16 vCPUs (Intel Xeon).", "Our DFT code, HSE06 single point (10 atoms, 3×3×3 k-mesh): 4 s on 16 vCPUs (Intel Xeon).", "Our DFT code, HSE06 DFPT permittivity and Born charges with their ground state (10 atoms, 3×3×3 k-mesh, 4×4×4 k-mesh for the field's response in a reduced basis, 3×3×3 k-mesh for the exact exchange in that response): 4.2 min on 16 vCPUs (Intel Xeon).", "Together these used 6.2 vCPU-hours."]}}